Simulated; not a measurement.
{"material": "Hf0.5Zr0.5O2 with Ba on 6.25% of the cation sites and compensating vacancies on 3.12% of the O sites, stress-free", "series": ["Hf0.5Zr0.5O2 with 2 X on cation sites and 2 anion vacancies, in a cell of 32 formula units, stress-free: the element X changes", "Hf0.5Zr0.5O2 with n Ba on cation sites and n anion vacancies, in a cell of 32 formula units, stress-free: the number n changes", "Fluorite oxides with 2 Ba on cation sites and 2 anion vacancies, in a cell of 32 formula units, stress-free: the host changes"], "method": "Plane-wave PAW DFT in our DFT code, with static nuclei, in a neutral periodic cell of 32 formula units, Hf15Zr15Ba2O62. Structures were searched with the learned potential PET-MAD, which also proposed the steps, and relaxed on r²SCAN+rVV10's forces at the k-point (¼, ¼, ¼). Values in r²SCAN, PBEsol and LDA are each relaxed again in that functional, on its own lattice, and HSE06's are single points on the r²SCAN+rVV10 structures. Energies, gaps and charges are taken on four k-points that include Γ, after a search for lower electronic states, which also tries spin in the main method, and in the others if the gap is narrow. A gap is between the last filled and the first empty level there, a defect's included. The smooth cutoff is centred at 570 eV, or 510 eV in HSE06. The cell's edges are free and its angles held. The polar phase's long axis is a, its polar and spacer layers alternate along b, and its polar axis is c. Space groups are those of the pure oxides. The starting state was tested for a plateau by relaxing its atoms further, towards 0.001 eV/Å, and then its cell if they moved, and any fall of over 0.5 meV per formula unit was kept. The reversed states and any minimum on a route weren't tested so. The cations are in one fixed quasi-random arrangement. Coordinations are Hoppe's effective ones, with their weighted bond lengths. The dopants' and vacancies' sites aren't searched again in the reversed state, so it can differ in energy. Uniform reversal is a climbing elastic band on which the rows of anions along c are held in step, as is the ions' net shift along a and b. The atoms are otherwise free. A barrier is its top over the starting state. That top wasn't tested for a second unstable direction, so a lower way may lie beside it. The polarisation is half the charge that a reversal moves along c, by Berry phases. Those phases, and the images' and the reversed state's energies, are at (¼, ¼, ¼). The steepest slope is the field along c at which the band's own path would run downhill throughout. Nothing is relaxed in a field, so it only estimates the intrinsic coercive field. Real films switch by nuclei and moving walls, at lower fields. The free path holds no atoms, and its barrier depends on the cell's size. It was searched with PET-MAD, on which its way between the saddles rests. The other methods have only the saddle that is highest in the main one.", "known_errors": ["The checks against measurements give mean differences, for r²SCAN+rVV10 unless another method is named. Our marks were set beforehand. A value's is in brackets, and changes between compositions or stresses have to be within 50% of their size, with 80% going the right way.", "The polarisation by the tetragonal route, against spontaneous ones inferred from Y-doped HfO2 films: 12% off on 3 values (mark 20%). This met our marks.", "That polarisation, against √3 times the remanent one of (111) HfO2 films with Ce, Y or Zr: 2.1 times as large on 5 values (mark 20%); the changes are 46% off; 2 of 2 go the right way. This missed our marks. A remanent value counts only the part of a film that is polar and switches.", "The steepest slope of a uniform reversal's energy against its polarisation, on the route where it's least, against the coercive fields along c of (111) HfO2 films with Ce, Y or Zr: 7.7 times as large on 5 values (mark 50%). This missed our marks. Films switch by nuclei and moving walls.", "Barriers have no measured values. Other dopants weren't checked, nor the effects of vacancies or strain.", "VASP's r²SCAN+rVV10 differs by 4% on 22 barriers (of 74 meV per formula unit on average).", "In undoped crystals, on 24 barriers (of 106 meV per formula unit on average), the differences from the RPA are 5% for r²SCAN+rVV10, 7% for r²SCAN, 5% for PBEsol, 9% for LDA and 12% for HSE06.", "The free path is searched twice, the second time harder, and the lower sound one is kept. ", "Our DFT code warns that the Berry phases' mesh is coarse, but 2×2×4 k-points changed 15 polarisations by 0.3% at most.", "Another quasi-random arrangement of the dopants changed 48 uniform barriers by 11% on average, and 37 meV per formula unit at most."], "doubts": ["Some of these results are doubtful; see the notes after them."], "starting_state": {"r²SCAN+rVV10": {"a_b_c_A": [5.297, 5.035, 5.122], "volume_per_cation_site_A3": 34.15, "by_element": {"Ba": {"coordination": 6.8, "bond_A": 2.607, "bader_charge_e": 1.53}, "Hf": {"coordination": 6.6, "bond_A": 2.127, "bader_charge_e": 2.72}, "Zr": {"coordination": 6.4, "bond_A": 2.138, "bader_charge_e": 2.67}, "O": {"coordination": 3.2, "bond_A": 2.133, "bader_charge_e": -1.35}}, "mean_anion_shifts_from_fluorite_A": {"tetragonal_along_a": 0.356, "polar_along_c": 0.295, "antipolar_along_c": 0.295}}, "gap_eV": {"r²SCAN+rVV10": 4.25, "HSE06": 5.32}}, "uniform_reversal": {"by the tetragonal structure": {"motion": "The threefold oxygens go back through their fluorite sites, and the same layers end polar.", "no_band_to_a_reversed_state": "In r²SCAN+rVV10 the reversed state relaxed to a structure nearer to the tetragonal phase. It ended 0.42 Å rms from the pure tetragonal phase, with 5 atoms over 0.7 Å from its sites, and 26% of the way to the antipolar phase.", "r²SCAN+rVV10": {"tetragonal_minimum": "a distorted one, in which only 18% of the Hf and Zr that could have eight bonds keep them", "anions'_mean_travel_against_the_cations_A": 0.261, "effective_charge_of_an_anion_over_that_travel_e": -1.98, "images": {"charge_switched_uC_per_cm2": [0.0, 6.8, 14.4, 21.1, 27.9, 38.7, 46.8], "energy_meV_per_formula_unit": [0.0, 10.0, 25.1, 38.7, 42.9, 32.8, 21.3], "largest_force_left_eV_per_A": 0.08}}, "top": {"r²SCAN+rVV10": {"a_b_c_A": [5.238, 5.106, 5.146], "volume_per_cation_site_A3": 34.41, "by_element": {"Ba": {"coordination": 7.9, "bond_A": 2.626, "bader_charge_e": 1.54}, "Hf": {"coordination": 6.1, "bond_A": 2.112, "bader_charge_e": 2.72}, "Zr": {"coordination": 6.5, "bond_A": 2.143, "bader_charge_e": 2.69}, "O": {"coordination": 3.2, "bond_A": 2.132, "bader_charge_e": -1.36}}, "mean_anion_shifts_from_fluorite_A": {"tetragonal_along_a": 0.265, "polar_along_c": 0.133, "antipolar_along_c": 0.111}}, "gap_eV": {"r²SCAN+rVV10": 3.98, "HSE06": 5.1}}}, "with the layers changing roles": {"motion": "The spacer layers turn polar as the polar ones turn into spacers. Halfway is the Pbcn structure, or the tetragonal one where the antipolar shift vanishes.", "no_band_to_a_reversed_state": "In r²SCAN+rVV10 the reversed state relaxed to a structure nearer to the tetragonal phase. It ended 0.39 Å rms from the pure tetragonal phase, with 5 atoms over 0.7 Å from its sites, and 48% of the way to the polar phase."}, "across the cation planes": {"motion": "The threefold oxygens go on through a plane of cations, by the Pbcm structure. That moves charge the opposite way to the other two routes.", "barrier_meV_per_formula_unit": {"r²SCAN+rVV10": 125.4, "r²SCAN": 133.8, "PBEsol": 125.4, "LDA": 124.9, "HSE06": 147.3}, "polarisation_uC_per_cm2": {"r²SCAN+rVV10": 60.0, "r²SCAN": 61.7, "PBEsol": 60.6, "LDA": 60.0}, "steepest_slope_as_a_field_there_and_back_MV_per_cm": {"r²SCAN+rVV10": [16.1, 16.6], "r²SCAN": [16.6, 17.1], "PBEsol": [16.4, 16.8], "LDA": [16.9, 17.9]}, "reversed_state's_energy_meV_per_formula_unit": {"r²SCAN+rVV10": 0.0, "r²SCAN": 0.2, "PBEsol": 0.1, "LDA": -0.3}, "r²SCAN+rVV10": {"anions'_mean_travel_against_the_cations_A": 0.646, "effective_charge_of_an_anion_over_that_travel_e": -2.04, "images": {"charge_switched_uC_per_cm2": [0.0, 7.0, 16.6, 28.6, 43.5, 60.2, 76.3, 90.3, 102.5, 112.6, 120.0], "energy_meV_per_formula_unit": [0.0, 6.7, 33.4, 73.6, 110.5, 125.4, 112.7, 78.0, 36.0, 7.5, 0.0], "largest_force_left_eV_per_A": 0.06}}, "top": {"r²SCAN+rVV10": {"a_b_c_A": [5.323, 4.984, 5.07], "volume_per_cation_site_A3": 33.63, "by_element": {"Ba": {"coordination": 7.3, "bond_A": 2.641, "bader_charge_e": 1.53}, "Hf": {"coordination": 6.1, "bond_A": 2.11, "bader_charge_e": 2.71}, "Zr": {"coordination": 6.0, "bond_A": 2.127, "bader_charge_e": 2.66}, "O": {"coordination": 3.0, "bond_A": 2.111, "bader_charge_e": -1.35}}, "mean_anion_shifts_from_fluorite_A": {"tetragonal_along_a": 0.345, "polar_along_c": 0.612, "antipolar_along_c": 0.613}}, "gap_eV": {"r²SCAN+rVV10": 4.08, "HSE06": 5.12}}}}, "lowest_free_path_found": {"search": "PET-MAD relaxed 2 paths, towards 1 reversed state. The one that was kept, by its r²SCAN+rVV10 top, began as the route across the cation planes, taken by single rows of oxygen. It has 6 high summits in PET-MAD, of which r²SCAN+rVV10 refined 1.", "barrier_meV_per_formula_unit": {"r²SCAN+rVV10": 22.2, "r²SCAN": 27.3, "PBEsol": 24.1, "LDA": 21.9, "HSE06": 33.1}, "PET-MAD": {"deepest_well_on_the_way_under_both_polar_states_meV_per_formula_unit": 22}, "r²SCAN+rVV10": {"barrier_eV_per_cell": 0.71, "barrier_over_the_lowest_uniform_one": 0.18, "rows_of_oxygen_at_the_top": {"under a fifth of the way": 2, "on their way": 2, "over four fifths of the way": 4}}, "top": {"r²SCAN+rVV10": {"a_b_c_A": [5.281, 4.999, 5.124], "volume_per_cation_site_A3": 33.82, "by_element": {"Ba": {"coordination": 7.2, "bond_A": 2.631, "bader_charge_e": 1.53}, "Hf": {"coordination": 6.5, "bond_A": 2.12, "bader_charge_e": 2.71}, "Zr": {"coordination": 6.5, "bond_A": 2.145, "bader_charge_e": 2.67}, "O": {"coordination": 3.2, "bond_A": 2.131, "bader_charge_e": -1.35}}, "mean_anion_shifts_from_fluorite_A": {"tetragonal_along_a": 0.345, "polar_along_c": 0.742, "antipolar_along_c": 0.738}}, "gap_eV": {"r²SCAN+rVV10": 4.35, "HSE06": 5.46}}}, "changes": {"from": "Hf0.5Zr0.5O2, stress-free", "the barrier to uniform reversal across the cation planes, in meV per formula unit": {"r²SCAN+rVV10": -22.8, "r²SCAN": -28.0, "PBEsol": -27.0, "LDA": -23.4, "HSE06": -34.2, "methods_agree_on_the_sign": "yes"}, "the barrier on the lowest free path found, in meV per formula unit": {"r²SCAN+rVV10": -34.6, "r²SCAN": -34.1, "PBEsol": -32.2, "LDA": -34.0, "methods_agree_on_the_sign": "yes"}, "the polarisation that reverses across the cation planes, in μC/cm²": {"r²SCAN+rVV10": -7.3, "r²SCAN": -6.8, "PBEsol": -6.4, "LDA": -6.7, "methods_agree_on_the_sign": "yes"}}, "r²SCAN+rVV10_structure_at_the_top_across_the_cation_planes": {"cell_A": [[10.647, 0.0, 0.0], [0.0, 9.969, 0.0], [0.0, 0.0, 10.141]], "fractional_positions": {"Ba": "0.9945 0.9713 0.9837; 0.2553 0.4713 0.2260", "Hf": "0.0186 0.0083 0.4803; 0.9819 0.2412 0.7258; 0.0204 0.5097 0.4755; 0.9946 0.7338 0.2395; 0.2664 0.2379 0.4980; 0.2681 0.7416 0.4811; 0.4982 0.2408 0.2300; 0.4894 0.2318 0.7220; 0.5097 0.5191 0.9870; 0.5132 0.5188 0.4793; 0.4841 0.7443 0.2350; 0.7377 0.0200 0.7274; 0.7652 0.2440 0.9736; 0.7682 0.2492 0.4779; 0.7510 0.7390 0.9782", "Zr": "0.9805 0.2460 0.2444; 0.0133 0.5226 0.9725; 0.9838 0.7370 0.7111; 0.2361 0.0225 0.2385; 0.2294 0.0083 0.7322; 0.2551 0.2330 0.9704; 0.2320 0.5068 0.7263; 0.2692 0.7453 0.9641; 0.5137 0.0169 0.9775; 0.5206 0.0107 0.4776; 0.4825 0.7491 0.7296; 0.7399 0.0178 0.2232; 0.7367 0.5163 0.2316; 0.7287 0.5092 0.7282; 0.7617 0.7344 0.4854", "O": "0.1364 0.1763 0.1164; 0.1315 0.1625 0.3606; 0.1202 0.1477 0.6046; 0.1235 0.1586 0.8445; 0.0294 0.4352 0.2492; 0.1904 0.4199 0.4894; 0.0518 0.4283 0.7180; 0.1867 0.4245 0.9506; 0.1115 0.6810 0.0928; 0.1253 0.6580 0.3637; 0.1294 0.6471 0.6023; 0.1187 0.6612 0.8492; 0.0619 0.9248 0.2613; 0.1981 0.9288 0.4895; 0.0573 0.9212 0.7171; 0.2197 0.9344 0.9541; 0.3782 0.1054 0.1065; 0.3747 0.1171 0.3521; 0.3803 0.0980 0.6024; 0.3802 0.1146 0.8517; 0.4307 0.3406 0.4399; 0.3120 0.3227 0.7044; 0.4178 0.3456 0.0367; 0.3856 0.6340 0.0973; 0.3889 0.6200 0.3616; 0.3753 0.5991 0.6049; 0.3745 0.5930 0.8533; 0.3157 0.8429 0.2469; 0.4461 0.8308 0.4968; 0.3027 0.8207 0.7282; 0.4527 0.8325 0.9456; 0.6251 0.1579 0.1055; 0.6277 0.1541 0.3549; 0.6264 0.1547 0.6000; 0.6205 0.1556 0.8551; 0.5538 0.4344 0.2285; 0.6873 0.4302 0.4878; 0.5528 0.4190 0.7261; 0.6834 0.4255 0.9769; 0.6237 0.6576 0.1028; 0.6296 0.6557 0.3524; 0.6241 0.6536 0.6076; 0.6219 0.6504 0.8545; 0.5637 0.9274 0.2342; 0.6973 0.9219 0.4783; 0.5627 0.9311 0.7202; 0.6965 0.9331 0.9821; 0.8641 0.1346 0.1116; 0.8768 0.0952 0.3564; 0.8752 0.0993 0.6014; 0.8611 0.1195 0.8462; 0.7966 0.3318 0.2654; 0.9459 0.3238 0.4792; 0.8037 0.3296 0.7099; 0.9326 0.3438 0.9624; 0.8710 0.6070 0.1024; 0.8720 0.6133 0.3563; 0.8715 0.5962 0.6046; 0.8742 0.6159 0.8566; 0.8330 0.8444 0.1754; 0.9390 0.8249 0.5004; 0.8160 0.8395 0.7652"}}, "notes_on_the_results": {"doubts": ["In PET-MAD the free path passes through a structure 22 meV per formula unit below both polar states. The barrier that is given counts from the start, and the climb out of that structure is larger."]}, "run_times": ["tighter r²SCAN+rVV10 relaxations of the phases in our DFT code, 12 runs (94 atoms): 58 to 369 s each on 8 vCPUs (AMD EPYC, Intel Xeon).", "one route's r²SCAN+rVV10 relaxations and elastic bands in our DFT code, with starts and steps from PET-MAD, 3 runs (94 atoms): 327 to 1,020 s each on 4 vCPUs (AMD EPYC).", "a search for paths with PET-MAD, and its r²SCAN+rVV10 saddles in our DFT code (94 atoms): 580 s on 8 vCPUs (AMD EPYC).", "a search for paths with PET-MAD, and its r²SCAN+rVV10 saddles in our DFT code (94 atoms): 493 s on 16 vCPUs (AMD EPYC).", "r²SCAN+rVV10 single points in our DFT code, with a search for lower electronic states and Bader charges (94 atoms): 507 s on 16 vCPUs (AMD EPYC).", "the phases, bands and saddle relaxed again in r²SCAN, in our DFT code, with steps from PET-MAD (94 atoms): 626 s on 8 vCPUs (AMD EPYC).", "tighter r²SCAN relaxations of the phases in our DFT code (94 atoms): 271 s on 8 vCPUs (Intel Xeon).", "r²SCAN single points in our DFT code, with a search for lower electronic states (94 atoms): 225 s on 16 vCPUs (AMD EPYC).", "the phases, bands and saddle relaxed again in PBEsol, in our DFT code, with steps from PET-MAD (94 atoms): 403 s on 8 vCPUs (AMD EPYC).", "tighter PBEsol relaxations of the phases in our DFT code (94 atoms): 389 s on 8 vCPUs (Intel Xeon).", "PBEsol single points in our DFT code, with a search for lower electronic states (94 atoms): 54 s on 16 vCPUs (AMD EPYC).", "the phases, bands and saddle relaxed again in LDA, in our DFT code, with steps from PET-MAD (94 atoms): 456 s on 8 vCPUs (AMD EPYC).", "tighter LDA relaxations of the phases in our DFT code (94 atoms): 176 s on 8 vCPUs (Intel Xeon).", "LDA single points in our DFT code, with a search for lower electronic states (94 atoms): 56 s on 16 vCPUs (AMD EPYC).", "HSE06 single points in our DFT code, with a search for lower electronic states (94 atoms): 66 s on one H200.", "r²SCAN+rVV10 single points in our DFT code, with a search for lower electronic states and Berry phases (94 atoms): 493 s on 16 vCPUs (AMD EPYC).", "r²SCAN single points in our DFT code, with a search for lower electronic states and Berry phases (94 atoms): 252 s on 16 vCPUs (AMD EPYC).", "PBEsol single points in our DFT code, with a search for lower electronic states and Berry phases (94 atoms): 75 s on 16 vCPUs (AMD EPYC).", "LDA single points in our DFT code, with a search for lower electronic states and Berry phases (94 atoms): 84 s on 16 vCPUs (AMD EPYC).", "r²SCAN+rVV10 single points in our DFT code, with a search for lower electronic states, 2 runs (94 atoms): 107 to 139 s each on 16 vCPUs (AMD EPYC, Intel Xeon)."]}